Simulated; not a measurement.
{"formula": "BaPd2Au3", "space_group": "P6/mmm", "property": "Mössbauer parameters", "of": {"nucleus": "197Au"}, "method": {"name": "r²SCAN", "program": "dft", "known_error": "Those of linear gold(I) were 11 to 38% too small, and those of square-planar gold(III) up to 1.9 mm/s off, most of all where the measured one is near zero."}, "notes": ["Spin–orbit coupling is left out, which can move the gradients at and beside Au. In our tests it moved some heavy elements' by next to nothing, and Bi's in Bi₂Se₃ by over half."], "structure": {"cell": {"a": 5.655, "c": 4.516}, "sites": [["Ba", "1a", 0, 0, 0], ["Pd", "2c", "1/3", "2/3", 0], ["Au", "3g", 0.5, 0, 0.5]], "relaxed_in": "r²SCAN", "starting_structure": "a calculated one, made by putting other elements into a structure from the Materials Project or the Crystallography Open Database and relaxing it with the learned potential PET-OMat"}, "values": {"sites": {"Au": {"isomer_shift_mm_per_s": null, "quadrupole_splitting_mm_per_s": 3.06, "Vzz_1e21_V_per_m2": 26.2, "asymmetry": 0.8, "Vzz_axis": "at right angles to c"}}}, "ground_state": {"method": "r²SCAN", "program": "dft", "energy_above_hull_meV_per_atom": 0, "magnetic_order": "none"}, "notes_on_the_results": {"notes": ["The parameters are for atoms at rest. Velocities are for the γ ray of 77.3 keV. The splitting has the sign of eQVzz, for the ground level's tabulated quadrupole moment Q of +547 mb (Stone, IAEA, INDC(NDS)-0833, 2021).", "At Au the isomer shift comes out as +2.22 mm/s.", "By Löwdin's projections in the DFT code, Au's d orbitals hold 9.71 electrons, and dxy + dx²−y² − (dxz + dyz)/2 − dz² is −0.03, with z along the axis of Vzz. These counts move charge from anions to cations, so they compare only between sites with like neighbours, and to about 0.03 electron. A positive imbalance makes Vzz more positive, but uneven p orbitals, which aren't counted, often outweigh it.", "The isomer shift is against a source in Pt, from the density at the nucleus by a straight line that is fitted to the measured shifts of 12 sites. It misses those by nearly a fifth of their range, so the shift isn't given as a value."]}, "run_times": {"this_property": ["r²SCAN single point with electric field gradients (6 atoms, 4,050 k-points): 86 s on 4 vCPUs (Intel Xeon).", "r²SCAN single point with electric field gradients on a coarser k-mesh as a check (6 atoms, 1,694 k-points): 22 s on 4 vCPUs (Intel Xeon).", "r²SCAN single point (6 atoms, 891 k-points): 16 s on 4 vCPUs (AMD EPYC).", "Together these used 8.3 vCPU-minutes."]}}